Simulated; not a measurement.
{"formula": "AgGaSe2", "space_group": "I-42d", "property": "relaxed structure and ground state", "method": {"name": "r²SCAN", "program": "VASP 6.6.1", "in_general": "The crystal is relaxed with density functional theory in VASP, a plane-wave PAW code, using r²SCAN, a meta-GGA functional, with spin. DFT starts from a learned potential's guess (PET-MAD or PET-OMat) where that lies near the starting structure, and from the starting structure too where the guess goes far. A few collinear magnetic orders are tried wherever a moment survives, and the relaxation keeps the starting symmetry unless such an order lowers it. All this is at 0 K, for perfectly ordered crystals, without zero-point energy, spin–orbit coupling, a Hubbard U or long-range dispersion forces. VASP gives the energies, forces and stresses, and our own optimiser moves the atoms and the cell, with the stress corrected for the finite cutoff."}, "values": {"volume_Å3_per_atom": 24.88, "density_g_per_cm3": 5.6, "formation_energy_eV_per_atom": -0.539, "cohesive_energy_eV_per_atom": 3.23, "band_gap_eV": 0.82, "least_direct_gap_eV": 0.82, "magnetic_order": "none"}, "structure": {"cell": {"a": 6.013, "c": 11.008}, "sites": [["Ag", "4a", 0, 0, 0], ["Ga", "4b", 0, 0, 0.5], ["Se", "8d", 0.2821, 0.25, 0.125]], "relaxed_in": "r²SCAN", "starting_structure": "a measured one from the Crystallography Open Database", "before_relaxation": {"space_group": "I-42d", "cell": {"a": 5.973, "c": 10.88}, "sites": [["Ag", "4a", 0, 0, 0], ["Ga", "4b", 0, 0, 0.5], ["Se", "8d", 0.27, 0.25, 0.125]]}}, "measured": ["Measured at an unlisted temperature: a = 5.973 Å and c = 10.880 Å (Hahn et al., Zeitschrift für anorganische und allgemeine Chemie, 1953; COD 1509351). The relaxed volume is 2.5% larger. In the measured cell, the relaxed fractional coordinates put every atom within 0.08 Å of its measured place."], "notes_on_the_results": {"notes": ["Relaxed AgGaSe₂: space group I-42d, 8 atoms in the primitive cell, 24.88 Å³ per atom, 5.60 g/cm³", "Neighbours: Ag has 4 Se at 2.65 Å [AgSe₄ tetrahedron, angles 106 to 117°]. Ga has 4 Se at 2.42 Å [GaSe₄ tetrahedron]. Se has 2 Ga at 2.42 Å and 2 Ag at 2.65 Å.", "Formation energy: −0.539 eV per atom, from fcc Ag (space group Fm-3m), α-Ga (space group Cmce) and trigonal Se (space group P3_121).", "Magnetism: no moments survive from a start with parallel spins.", "Band gap (r²SCAN): 0.82 eV, direct, at Γ."]}, "run_times": {"this_calculation": ["VASP, r²SCAN single point, 3 runs (8 atoms): from 2.4 min (3×3×3 k-mesh, spin-polarised, light settings) to 4.3 min (128 k-points) on 4 vCPUs (AMD EPYC), summing to 10 min.", "The learned potential PET-OMat, finite-difference Hessian to precondition DFT's relaxation (8 atoms): 11 s on 4 vCPUs (AMD EPYC).", "VASP, r²SCAN relaxation (8 atoms, 75 k-points, 3 steps): 2.1 min on 16 vCPUs (AMD EPYC).", "VASP, r²SCAN single point with band energies (8 atoms, 5×5×5 k-mesh, bands at 73 k-points): 8.2 min on 4 vCPUs (AMD EPYC).", "Together these used 1.8 vCPU-hours."]}}